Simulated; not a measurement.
{"formula": "WFeRhIr", "space_group": "I-4m2", "property": "orbital make-up of the electronic states", "method": {"name": "r²SCAN, with Löwdin's projections of the states", "program": "our DFT code", "known_error": "In our tests on 61 crystals, our DFT code and VASP agreed within 0.05 eV on a centre and 1 point on a share nine times in ten, but another choice of orbitals often changes a share by 10 to 60% of itself, and typically moves a centre by 0.1 eV, or by 0.3 for an early metal's d and 0.7 for a metal's p."}, "notes": ["Our DFT code projects the states on free atoms' orbitals, made orthogonal by Löwdin's method, and our own script averages over energy, so counts and shares are approximate.", "A shell's centre is the mean energy of the middle 80% of its filled states, over all its element's atoms, and its marks are the means around their 10% and 90% points. Its count includes its share of the bonds, so a formally empty shell has one too.", "Energies are from the Fermi level, and states are counted down to −12 eV, or −17 for W 5d. A shell may have gaps between its marks, so its centre is a mean and needn't be a level. Weight in a distant band can pull a mark far out, and the centre too.", "Densities of states are of both spins, and are converged to about 5%, except beside narrow peaks and in dips. Those at the Fermi level are averaged over about 0.1 eV, so beside a steep edge they take in its tail.", "The rest of the states lies in shells that aren't named, such as most elements' outer s, or in no orbital, as between the atoms. Most metals' empty p shells aren't projected on, so their neighbours' counts and shares take in part of that weight.", "These states are calculated without spin–orbit coupling, which would split Ir 5d and W 5d.", "The remaining notes are on the crystal's structure and ground state.", "r²SCAN puts the magnetic metals Cr, Fe and Co too low in energy beside many of their compounds, so one that has been made can seem unstable, most of all where that element is among its competing phases.", "r²SCAN can give a metal moments that are too large, or that the real one lacks, and can choose the wrong order."], "values": {"filled_shells": {"W 5d": {"electrons_per_atom": 4.9, "centre_eV": -3.39, "lower_mark_eV": -5.9, "upper_mark_eV": -0.8}, "Fe 3d": {"electrons_per_atom": 6.6, "centre_eV": -3.01, "lower_mark_eV": -5.3, "upper_mark_eV": -0.7}, "Rh 4d": {"electrons_per_atom": 8.2, "centre_eV": -3.24, "lower_mark_eV": -5.7, "upper_mark_eV": -1.0}, "Ir 5d": {"electrons_per_atom": 7.9, "centre_eV": -3.58, "lower_mark_eV": -5.8, "upper_mark_eV": -1.1}}, "states_at_the_fermi_level_per_eV_per_atom": 0.52, "mean_states_per_eV_per_atom_in_ranges_from_the_fermi_level": {"−1.5 to 0 eV": 0.95, "−0.3 to 0 eV": 0.6, "0 to 0.3 eV": 0.47, "0 to 1.5 eV": 0.76}, "shares_at_the_fermi_level_percent": {"Fe 3d": 32, "W 5d": 24, "Ir 5d": 16, "Rh 4d": 16, "the rest": 12}, "states_at_the_fermi_level_per_eV_per_atom_of_its_element": {"W 5d": 0.5, "Fe 3d": 0.66, "Rh 4d": 0.33, "Ir 5d": 0.34}}, "structure": {"cell": {"a": 3.869, "c": 7.442}, "sites": [["W", "2a", 0, 0, 0], ["Fe", "2b", 0, 0, 0.5], ["Rh", "2c", 0, 0.5, 0.25], ["Ir", "2d", 0, 0.5, 0.75]], "relaxed_in": "r²SCAN", "starting_structure": "a calculated one from the Alexandria database"}, "ground_state": {"method": "r²SCAN", "program": "our DFT code", "energy_above_hull_meV_per_atom": 47, "magnetic_order": "ferromagnetic"}, "notes_on_the_results": {"notes": ["Within 1.5 eV of the Fermi level the density of states, per eV and atom and averaged over about 0.1 eV, is highest (1.34) at +1.40 eV. Within 1.5 eV of the Fermi level it is lowest (0.44) at +0.55 eV."]}, "run_times": {"this_property": ["Our DFT code, r²SCAN single point with density of states (4 atoms, 10×10×10 k-mesh, 19×19×19 k-mesh for the density of states, spin-polarised): 31 s on 16 vCPUs (AMD EPYC)."]}}